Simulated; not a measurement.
{"formula": "Ni4Cu4Zn", "space_group": "I4/mmm", "property": "magnetic moments under pressure", "method": {"name": "r²SCAN, from cells of slightly less and more volume with the shape and atoms relaxed, at 0 K", "program": "dft", "known_error": "In our tests of r²SCAN on three strongly magnetic metals, the net moment's fall with pressure was within 12% of the measured one in two of them, but three times too small in YFe₂, and in 29 crystals whose d ln m/d ln V was 1 or more, another meta-GGA found no magnetic order in half, and typically differed by a factor of two in the rest."}, "caution": "The crystal's structure or ground state is in some doubt; see the notes after the results.", "values": {"log_moment_slope_with_log_volume": 3.66, "hydrostatic_bulk_modulus_GPa": 182}, "structure": {"cell": {"a": 7.463, "c": 3.582}, "sites": [["Ni", "8i", 0.3385, 0, 0], ["Cu", "8h", 0.3312, 0.3312, 0], ["Zn", "2a", 0, 0, 0]], "relaxed_in": "r²SCAN", "starting_structure": "a calculated one from the Alexandria database"}, "ground_state": {"method": "r²SCAN", "program": "dft", "energy_above_hull_meV_per_atom": 39, "magnetic_order": "antiferromagnetic"}, "notes_on_the_results": {"notes": ["With 2% less and more volume (steps of 0.02 in ln V), and the shape and atoms relaxed, in the same magnetic order, the pressure changes by +3.82 and −3.46 GPa, which is a bulk modulus of 182 GPa. Each 1% of volume changes a by 0.33% and c by 0.34%.", "The integral of the spin density's size, which is 0.19 μB per atom, changes by −7.44% when squeezed and by +7.20% when stretched, so d ln m/d ln V is 3.66.", "The remaining notes are on the crystal's structure and ground state.", "DFT often gives a metal weak moments that the real one lacks, so this one's may not be real."]}, "run_times": {"this_property": ["r²SCAN relaxation in a fixed cell, 7 runs (18 atoms, 448 k-points, spin-polarised): from 23 s (1 step) to 2.0 min (4 steps) on 16 vCPUs, summing to 8.7 min."]}}